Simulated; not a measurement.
{"formula": "NiRh2O6", "space_group": "P-31m", "property": "magnetocrystalline anisotropy and orbital moments", "method": {"name": "r²SCAN with spin–orbit coupling, by second variation with a local stand-in for r²SCAN's exchange–correlation kernel in the spins' response", "program": "dft", "known_error": "On 20 ferromagnetic metals in our tests, given their measured structures and orders, it had the measured easy direction for 15 and the anisotropy constant within a factor of two for 10, but another order can reverse its sign."}, "notes": ["The finest k-mesh has 4,608 points, with 63 empty bands and a smearing of 0.1 eV.", "In the calculated order, spins are parallel out to 2.90 Å, and opposed in all of the Ni–Rh pairs at 3.60 Å and in none of the Ni–Ni pairs at 4.25 Å. The real crystal's pattern can be another.", "The remaining notes are on the crystal's structure and ground state.", "r²SCAN+U can choose the wrong magnetic order, or give one to a crystal that really has none."], "caution": "The crystal's structure or ground state is in some doubt; see the notes after the results.", "structure": {"cell": {"a": 5.029, "c": 4.248}, "sites": [["Ni", "1a", 0, 0, 0], ["Rh", "2d", "1/3", "2/3", 0.5], ["O", "6k", 0.3483, 0, 0.2521]], "relaxed_in": "r²SCAN+U (U = 2.4 eV on Ni)", "starting_structure": "a calculated one from the Open Quantum Materials Database"}, "values": {"anisotropy_constant_MJ_per_m3": null}, "ground_state": {"method": "r²SCAN+U", "program": "dft", "energy_above_hull_meV_per_atom": 115, "magnetic_order": "ferrimagnetic"}, "notes_on_the_results": {"notes": ["None of the figures below is given as a value, since it is an oxide or a halide that comes out as a metal, which is often false and then spoils the anisotropy.", "Spin–orbit coupling is added to the collinear state by second variation. In r²SCAN the spin moments within atomic spheres are Ni −1.37, Rh 0.68, O 0.27 μB. This calculation leaves out the U, so its moments and gap differ from the ground state's. The net spin moment gives μ₀M = 0.25 T. The magnetic atoms are taken to be those of Ni and Rh.", "The spins come out lying in the plane at right angles to c. Along c they cost 0.072 meV per magnetic atom more, so K = −0.372 MJ/m³, to within about 0.263 from the k-points and their smearing.", "Orbital moments within atomic spheres, in second variation, with the spins along c and then along [1 −1 0], and positive where parallel to the atom's spin: Ni 0.073 and 0.057; Rh 0.024 and 0.051; O 0.007 and 0.009 μB.", "The remaining notes are on the crystal's structure and ground state.", "The Ni and Rh ions lie on a symmetry axis and, by a rough count from the net moment, may have their d level partly filled, and no run started from a Jahn–Teller distortion that alternates from ion to ion. So r²SCAN+U could have missed a gap that needs such a distortion, or an order of the orbitals or charges.", "The crystal comes out as a metal with its U, which suits insulators: a U favours moments, and an order of charges or orbitals that would open a gap can be missed.", "The ground state leaves out spin–orbit coupling, which is strong on Rh, and can change or remove the moments, and with them the order and any gap."]}, "run_times": {"this_property": ["r²SCAN single point with force-theorem magnetic anisotropy, 2 runs (9 atoms, 576 k-points, spin-polarised): 20 s and 90 s (4,608-point k-mesh for the non-self-consistent bands) on 16 vCPUs (Intel Xeon).", "pymatgen, Ewald sums of magnetic dipoles: 1 s on 4 vCPUs (Intel Xeon).", "Together these used 29 vCPU-minutes."]}}